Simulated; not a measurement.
{"formula": "MnNb3S6", "space_group": "P6_322", "property": "phonon spectrum", "method": {"name": "harmonic phonons by finite displacements in r²SCAN", "program": "The DFT code for the forces and phonopy 4.13 for the interpolation, with our own scripts for the force constants and sums", "known_error": "In our tests on crystals that r²SCAN makes magnetic metals, the highest optical frequency at Γ, without any longitudinal shift, was typically 4% from the measured one and at worst 19% (12 crystals), but it gave a stable ferromagnet (hcp Co) a large imaginary mode in two programs."}, "notes": ["The force constants are from frozen waves at 4 distinct wavevectors, on a superlattice that is at least 11 Å across. The softest waves were calculated again with more k-points.", "The electrons are smeared by 0.15 eV, which weakens any anomaly that comes from the Fermi surface.", "The sums over the modes are given whether or not the crystal survives to each temperature, and leave out anharmonicity, thermal expansion, the electrons' part and the spins' part.", "The k-points can move a metal's low modes far: in our tests a denser mesh raised one by half in one metal, and made a large imaginary one real in another.", "An instability that the Fermi surface causes between the calculated wavevectors could be missed, as could a weak one to a uniform strain.", "The Debye temperature is that of a Debye spectrum with the same mean frequency, and can lie far from the usual one, which rests on the sound waves.", "The dispersion's lines are in the reciprocal axes of the conventional cell, and run from Γ up to the wave that doubles the primitive cell. A point with * is interpolated, which is least sure for the lowest branches, and can make a real mode imaginary.", "The remaining notes are on the crystal's structure and ground state.", "Without a U, r²SCAN can turn an insulating sulfide or selenide with moments into a metal, as r²SCAN did GaV₄S₈ in our tests, though most such metals had no gap in HSE06 either.", "r²SCAN can give a metal moments that are too large, or that the real one lacks, and can choose the wrong order."], "values": {"has_imaginary_modes": false, "highest_frequency_cm-1": 409, "optical_frequencies_at_gamma_cm-1": [54, 54, 77, 120, 120, 136, 136, 162, 168, 170, 170, 171, 171, 175, 178, 184, 186, 191, 191, 193, 193, 261, 261, 262, 262, 278, 278, 279, 279, 315, 317, 322, 322, 323, 324, 325, 325, 325, 328, 333, 333, 334, 334, 337, 337, 350, 350, 352, 352, 364, 364, 367, 367, 374, 383, 395, 409], "frequencies_at_zone_boundary_cm-1": {"A": [35, 35, 36, 36, 55, 55, 127, 127, 131, 131, 167, 167, 170, 170, 171, 171, 174, 174, 187, 187, 191, 191, 194, 194, 261, 261, 261, 261, 277, 277, 281, 281, 316, 316, 322, 322, 324, 324, 324, 324, 327, 327, 333, 333, 333, 333, 338, 338, 351, 351, 352, 352, 361, 361, 369, 369, 378, 378, 404, 404], "M": [92, 101, 107, 107, 110, 114, 124, 128, 134, 137, 145, 147, 149, 153, 154, 155, 157, 162, 163, 169, 171, 174, 183, 186, 279, 280, 284, 286, 286, 288, 288, 291, 299, 302, 305, 308, 309, 311, 320, 322, 322, 322, 326, 327, 330, 332, 336, 337, 348, 348, 348, 355, 359, 362, 363, 367, 375, 375, 379, 385], "L": [95, 95, 108, 108, 112, 112, 127, 127, 135, 135, 141, 141, 151, 151, 158, 158, 159, 159, 167, 167, 174, 174, 184, 184, 279, 279, 286, 286, 286, 286, 289, 289, 301, 301, 308, 308, 309, 309, 319, 319, 324, 324, 326, 326, 332, 332, 336, 336, 348, 348, 353, 353, 356, 356, 370, 370, 375, 375, 381, 381]}, "dispersion_cm-1": {"(ζ, 0, 0)": {"ζ = 0": [0, 0, 0, 54, 54, 77, 120, 120, 136, 136, 162, 168, 170, 170, 171, 171, 175, 178, 184, 186, 191, 191, 193, 193, 261, 261, 262, 262, 278, 278, 279, 279, 315, 317, 322, 322, 323, 324, 325, 325, 325, 328, 333, 333, 334, 334, 337, 337, 350, 350, 352, 352, 364, 364, 367, 367, 374, 383, 395, 409], "ζ = 1/4*": [50, 65, 68, 86, 93, 103, 119, 126, 134, 135, 154, 155, 157, 160, 163, 167, 170, 171, 172, 175, 179, 188, 188, 190, 268, 268, 275, 277, 284, 284, 289, 291, 303, 306, 308, 311, 311, 313, 318, 319, 329, 330, 332, 334, 336, 338, 340, 341, 343, 344, 347, 348, 361, 364, 370, 372, 376, 381, 386, 394], "ζ = 1/2": [92, 101, 107, 107, 110, 114, 124, 128, 134, 137, 145, 147, 149, 153, 154, 155, 157, 162, 163, 169, 171, 174, 183, 186, 279, 280, 284, 286, 286, 288, 288, 291, 299, 302, 305, 308, 309, 311, 320, 322, 322, 322, 326, 327, 330, 332, 336, 337, 348, 348, 348, 355, 359, 362, 363, 367, 375, 375, 379, 385]}, "(ζ, ζ, 0)": {"ζ = 0": [0, 0, 0, 54, 54, 77, 120, 120, 136, 136, 162, 168, 170, 170, 171, 171, 175, 178, 184, 186, 191, 191, 193, 193, 261, 261, 262, 262, 278, 278, 279, 279, 315, 317, 322, 322, 323, 324, 325, 325, 325, 328, 333, 333, 334, 334, 337, 337, 350, 350, 352, 352, 364, 364, 367, 367, 374, 383, 395, 409], "ζ = 1/3*": [100, 107, 107, 123, 123, 123, 126, 128, 128, 130, 136, 136, 146, 148, 148, 156, 156, 159, 165, 170, 170, 176, 182, 182, 281, 281, 282, 286, 286, 287, 288, 298, 302, 302, 311, 311, 316, 316, 317, 317, 321, 325, 326, 327, 327, 330, 332, 332, 344, 344, 349, 354, 354, 357, 363, 371, 371, 376, 382, 382], "ζ = 1/2": [92, 101, 107, 107, 110, 114, 124, 128, 134, 137, 145, 147, 149, 153, 154, 155, 157, 162, 163, 169, 171, 174, 183, 186, 279, 280, 284, 286, 286, 288, 288, 291, 299, 302, 305, 308, 309, 311, 320, 322, 322, 322, 326, 327, 330, 332, 336, 337, 348, 348, 348, 355, 359, 362, 363, 367, 375, 375, 379, 385]}, "(0, 0, ζ)": {"ζ = 0": [0, 0, 0, 54, 54, 77, 120, 120, 136, 136, 162, 168, 170, 170, 171, 171, 175, 178, 184, 186, 191, 191, 193, 193, 261, 261, 262, 262, 278, 278, 279, 279, 315, 317, 322, 322, 323, 324, 325, 325, 325, 328, 333, 333, 334, 334, 337, 337, 350, 350, 352, 352, 364, 364, 367, 367, 374, 383, 395, 409], "ζ = 1/4*": [18, 19, 30, 48, 49, 71, 121, 124, 132, 135, 164, 168, 170, 170, 170, 171, 174, 176, 186, 187, 190, 192, 193, 194, 261, 261, 261, 262, 277, 278, 280, 280, 315, 317, 321, 323, 323, 324, 324, 325, 326, 327, 333, 333, 333, 334, 336, 339, 350, 351, 352, 352, 361, 364, 367, 369, 375, 381, 399, 408], "ζ = 1/2": [35, 35, 36, 36, 55, 55, 127, 127, 131, 131, 167, 167, 170, 170, 171, 171, 174, 174, 187, 187, 191, 191, 194, 194, 261, 261, 261, 261, 277, 277, 281, 281, 316, 316, 322, 322, 324, 324, 324, 324, 327, 327, 333, 333, 333, 333, 338, 338, 351, 351, 352, 352, 361, 361, 369, 369, 378, 378, 404, 404]}}, "density_of_states": {"bin_width_cm-1": 25, "percent_of_modes": [0, 1, 2, 3, 5, 9, 13, 6, 0, 0, 3, 12, 14, 17, 9, 5, 0]}, "mean_frequency_cm-1": 253, "mean_frequency_by_element_cm-1": {"Mn": 148, "Nb": 204, "S": 294}, "debye_temperature_of_the_mean_frequency_K": 485, "widest_gap_cm-1": 67, "branch_groups": [{"branches": 24, "range_cm-1": [0, 194], "kinetic_energy_percent": {"Nb": 52, "S": 24, "Mn": 24}}, {"branches": 36, "range_cm-1": [261, 409], "kinetic_energy_percent": {"S": 84, "Nb": 15}}], "zero_point_energy_meV_per_atom": 47.0, "vibrational_free_energy_meV_per_atom": {"50 K": 47, "100 K": 45, "200 K": 34, "298 K": 13, "600 K": -90, "1000 K": -285}, "vibrational_entropy_J_per_K_mol_atoms": {"50 K": 1.3, "100 K": 5.8, "200 K": 16.0, "298 K": 24.1, "600 K": 40.3, "1000 K": 52.8}, "isochoric_heat_capacity_J_per_K_mol_atoms": {"50 K": 3.3, "100 K": 10.2, "200 K": 18.7, "298 K": 21.8, "600 K": 24.1, "1000 K": 24.6}, "isochoric_specific_heat_at_298_K_J_per_g_K": 0.414, "mean_on_site_force_constant_N_per_m": {"Mn": 79, "Nb": 278, "S": 175}, "rms_displacement_along_one_axis_at_298_K_Å": {"Mn": 0.092, "Nb": 0.066, "S": 0.074}, "rms_displacement_along_one_axis_at_0_K_Å": {"Mn": 0.048, "Nb": 0.034, "S": 0.046}, "rms_displacement_by_axis_at_298_K_Å": {"Mn": {"c": 0.078, "perpendicular to c": 0.098}, "Nb": {"c": 0.072, "perpendicular to c": 0.063}, "S": {"c": 0.077, "perpendicular to c": 0.073}}}, "structure": {"cell": {"a": 5.822, "c": 12.567}, "sites": [["Mn", "2c", "1/3", "2/3", 0.25], ["Nb", "2a", 0, 0, 0], ["Nb", "4f", "1/3", "2/3", 0.5014], ["S", "12i", 0.0015, 0.3325, 0.6239]], "relaxed_in": "r²SCAN", "starting_structure": "a calculated one from the Materials Project"}, "ground_state": {"method": "r²SCAN", "program": "dft", "energy_above_hull_meV_per_atom": 0, "magnetic_order": "ferromagnetic"}, "notes_on_the_results": {"notes": ["The zone's boundary is listed only where a wave doubles the cell. The softest mode there has 56% of its kinetic energy on Nb and 37% on S, and moves the atoms mostly perpendicular to c.", "The forces are those of its calculated ferromagnetic order at 0 K."]}, "run_times": {"this_property": ["r²SCAN single point, 51 runs (spin-polarised): from 36 s (20 atoms, 400 k-points) to 9.6 min (40 atoms, 200 k-points) on 16 vCPUs, summing to 3.6 h.", "r²SCAN single point, 6 runs (40 atoms, 432 k-points, spin-polarised): 5.8 to 15 min each on 32 vCPUs, summing to 59 min.", "phonopy, phonon spectrum and thermal properties from given force constants (20 atoms): 1 s on 4 vCPUs (AMD EPYC).", "phonopy, phonon density of states from given force constants (20 atoms): 1 s on 4 vCPUs (AMD EPYC).", "phonopy, phonon dispersion from given force constants (20 atoms): 1 s on 4 vCPUs (AMD EPYC).", "Together these used 89 vCPU-hours."]}}